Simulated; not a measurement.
{"material": "amorphous Zr₅₈Pb₃₇Ba₅ oxide", "family": "optical oxide films and glasses", "design": {"base": "Zr", "second": "Ba", "second_percent": 5, "third": "Pb", "third_percent": 37, "fourth": null, "fourth_percent": 0}, "nominal_atomic_percent": {"Ba": 1.94, "O": 61.24, "Pb": 14.34, "Zr": 22.48}, "method": "The learned potential PET-MAD-S 1.6 cooled 6 melts of about 98 atoms (starting temperature 3900 to 4400 K) at 85 to 97 K/ps, with its pressure corrected to DFT's, to 45% of their starting temperature, and then to 300 K in a few ps. r²SCAN+rVV10 then relaxed each glass's atoms and volume at 0 K. Springs kept the hot anions from pairing. So fast a quench leaves more disorder than a real glass has, and the composition may really crystallise or unmix. VASP then calculated the cells in r²SCAN+rVV10 at one k-point, without spin. A cell counts as relaxed if no force is over 0.15 eV/Å. A learned potential proposes how the ions follow a strain or a field, and directions in which it slides are pinned. That can leave one cell's modulus a fifth too high. The moduli are Voigt's averages, an upper bound. Neighbours are counted within 1.32 times the cation's usual distance to its three nearest anions, and their means are over the cations. The mean bond length averages each kind of bond's median. The formation energy is from the elements' crystals and molecules, whose runs had their own cutoff and k-meshes, with no correction. The electrons' responses are plain r²SCAN's. The spectrum is of independent electrons on a finer mesh, with the empty bands raised by HSE06's shift. Tauc's line is fitted where α is 30,000 to 200,000 per cm, and no gap is given where it ends well below the cells' lowest transitions. The index is at 633 nm, from ε∞ in a finite field, with that spectrum's dispersion.", "check_against_measurements": {"summary": "Against measurements on dense films and bulk glasses of oxides and oxynitrides, this method's mean error, and its root-mean-square error in a change, were: density 1% low and 5% (45 cases); Young's modulus 18% low and 21% (29 cases); index 1% high and 3% (34 cases); dielectric constant κ 3% low and 37% (76 cases); Tauc gap 13% low and 23% (31 cases, and 1 with no value). Over amorphous materials of all sorts, they were 1% high and 2% for 50 bond lengths, and 1% high and 13% for 53 coordination numbers. No formation energy or thermal conductivity was compared.", "properties": {"density": {"bar": "met", "least_change_taken_as_resolved": "12%"}, "Young's modulus": {"bar": "missed, with an error in a change of 21% (23% among films), against a bar of 11% and 64% for predicting no change", "least_change_taken_as_resolved": "26%"}, "refractive index": {"bar": "missed, with an error in a change of 4.1% among films, against a bar of 3.5% and 19% for predicting no change", "least_change_taken_as_resolved": "7%"}, "dielectric constant κ": {"bar": "missed, with an error in a change of 37% (45% among films), against a bar of 15% and 90% for predicting no change", "least_change_taken_as_resolved": "57%"}, "Tauc gap": {"bar": "missed, with an error in a change of 23%, against a bar of 9% and 39% for predicting no change", "least_change_taken_as_resolved": "26%"}, "mean bond length": {"bar": "missed, with an error in a change of 2.7% among films, against a bar of 2% and 22% for predicting no change", "least_change_taken_as_resolved": "4%"}, "mean coordination number": {"bar": "missed, with an error in a change of 13% (15% among films), against a bar of 10% and 69% for predicting no change", "least_change_taken_as_resolved": "17%"}}}, "known_limit": "In the comparison with measurements, five of nine films with much La or Zr had a calculated κ of 1.6 to 1.8 times the measured one, though two of LaLuO₃ had a third too little. So a rise in κ that comes from adding either may not be real.", "density_g_per_cm3": {"mean": 6.417, "standard_error": 0.102, "cells": 6}, "youngs_modulus_gpa": {"mean": 62.38, "standard_error": 3.239, "cells": 6}, "refractive_index": {"mean": 2.233, "standard_error": 0.029, "cells": 4}, "static_dielectric_constant": {"mean": 23.255, "standard_error": 1.476, "cells": 4}, "tauc_gap_ev": {"mean": 3.457, "standard_error": 0.042, "cells": 4}, "mean_coordination": {"mean": 5.535, "standard_error": 0.038, "cells": 6}, "mean_bond_length_angstrom": {"mean": 2.247, "standard_error": 0.003, "cells": 6}, "formation_energy_ev_per_atom": {"mean": -2.908, "standard_error": 0.006, "cells": 6}, "reuss_lower_bound_on_youngs_modulus_gpa": 54.606, "neighbours": {"Ba": {"O": {"number": 7.583, "median_distance_angstrom": 2.814}}, "O": {"Ba": {"number": 0.253, "median_distance_angstrom": 2.814}, "Pb": {"number": 1.072, "median_distance_angstrom": 2.398}, "Zr": {"number": 2.181, "median_distance_angstrom": 2.108}}, "Pb": {"O": {"number": 4.595, "median_distance_angstrom": 2.398}}, "Zr": {"O": {"number": 5.947, "median_distance_angstrom": 2.108}}}, "spectrum": {"note": "Near and below the gap it includes the defect states that so fast a quench leaves.", "photon_energy_ev": [2.5, 3.0, 3.5, 4.0, 4.5, 5.0, 5.5, 6.0, 6.5], "epsilon_2": [0.0, 0.0, 0.166, 0.362, 1.245, 2.177, 3.37, 4.794, 5.944]}, "notes_on_the_results": {"remarks": ["Cell 4's response to a field is kept, but is doubtful. ", "HSE06's highest filled and lowest empty levels at Γ, which may be a defect's, lie 3.85, 3.43, 3.49, 3.62 eV apart in the cells. It puts the six levels on each side of the gap 0.72 eV further apart, on average, than r²SCAN does.", "Tauc's line is fitted to the cells' mean r²SCAN spectrum of independent electrons, raised by that much, where α is 30,000 to 200,000 cm⁻¹. α first reaches 10,000 cm⁻¹ at 3.50 eV and 100,000 cm⁻¹ at 4.50 eV.", "The cells' own indices are 2.258, 2.301, 2.173, 2.199, and those cells' mean density is 6.466 g/cm³."]}, "run_times": ["melt and quench on the learned potential PET-MAD-S 1.6 (with VASP's single points, to correct its pressure), 6 runs (98 atoms): 7,021 to 8,003 s each on 4 vCPUs (Intel Xeon).", "r²SCAN+rVV10 relaxation in VASP, 6 runs (98 atoms): 350 to 2,526 s each on 16 vCPUs (AMD EPYC, Intel Xeon).", "r²SCAN response to a field in VASP, 4 runs (98 atoms): 1,719 to 8,062 s each on 16 vCPUs (AMD EPYC, Intel Xeon).", "r²SCAN response to a field in VASP (again, by damped steps, as the Born charges had missed their sum rule), 3 runs (98 atoms): 2,583 to 5,744 s each on 16 vCPUs (AMD EPYC, Intel Xeon).", "r²SCAN+rVV10 force constants in VASP, 4 runs (98 atoms): 762 to 1,137 s each on 16 vCPUs (AMD EPYC).", "r²SCAN+rVV10 elastic constants in VASP, 6 runs (98 atoms): 1,183 to 2,705 s each on 16 vCPUs (AMD EPYC, Intel Xeon).", "HSE06 levels in VASP, 4 runs (98 atoms): 408 to 468 s each on 16 vCPUs (AMD EPYC, Intel Xeon).", "r²SCAN optical spectrum in VASP, 4 runs (98 atoms): 883 to 1,866 s each on 16 vCPUs (AMD EPYC, Intel Xeon).", "r²SCAN response to a field in VASP (again, by damped steps, as the Born charges had missed their sum rule), with no result: 5,005 s on 16 vCPUs (AMD EPYC)."]}